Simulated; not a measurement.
{"formula": "BiCuNiO4", "space_group": "Imma", "property": "magnetic ground state among collinear orders", "method": {"name": "r²SCAN+U (U = 2.4 eV on Ni)", "program": "dft", "known_error": "On oxides and halides with a U in our tests, it told rightly whether a magnet has a net moment or is an antiferromagnet in 158 of 184, missed measured ordered moments by 0.3 μB on average, and gave an order to 10 of 11 that really have none. Its competing phases and elements may have used any of our builds. Put on one zero, their energies agreed within 0.13 meV per atom in nine of ten, but about one magnetic run in fifty ended in another state."}, "notes": ["The moments are spins alone, and a site's is that within a sphere whose radius is about 0.4 of its atom's shortest bond.", "A label such as O1 counts that element's sites, in the structure's order.", "The values with spin–orbit coupling rest on a further run, with no atom moved and the spins started along c. All the others leave it out.", "r²SCAN binds monovalent Cu in oxides too weakly against divalent Cu and the metal, by about 0.1 eV for each Cu atom in our test against measurement. So it makes Cu₂O unstable against CuO and Cu, though the real one is stable."], "caution": "Some of these results are doubtful; see the notes after them.", "values": {"magnetic_order": "antiferromagnetic", "kind_of_order_is_decided_in_this_method": true, "net_moment_μB_per_formula_unit": 0.0, "site_moments_μB": {"Cu": [0.12, -0.12], "Ni": [1.68, -1.68], "O1": [0.08, -0.08], "O2": [0.05, -0.05]}, "with_spin_orbit": {"sizes_of_spin_moments_μB": {"Ni": 1.68}}, "without_it_on_the_same_k_points": {"sizes_of_spin_moments_μB": {"Ni": 1.68}}, "list_of_orders": [{"order": "the ground state's order (spins opposed in none of the Ni–Ni pairs at 3.03 Å, all at 5.42 Å and none at 6.54 Å)", "energy_meV_per_magnetic_atom": -5.4}, {"order": "spins opposed in none of the Ni–Ni pairs at 3.03 Å, half at 5.42 Å and all at 6.54 Å", "energy_meV_per_magnetic_atom": -0.1}, {"order": "parallel spins", "energy_meV_per_magnetic_atom": 0}, {"order": "spins opposed in half of the Ni–Ni pairs at 3.03 Å, half at 5.42 Å and all at 6.54 Å", "energy_meV_per_magnetic_atom": 0.1}, {"order": "spins opposed in all of the Ni–Ni pairs at 3.03 Å, none at 5.42 Å and none at 6.54 Å", "energy_meV_per_magnetic_atom": 2.4}]}, "structure": {"cell": {"a": 6.059, "b": 6.538, "c": 8.655}, "sites": [["Bi", "4a", 0, 0, 0], ["Cu", "4e", 0, 0.25, 0.6421], ["Ni", "4c", 0.25, 0.25, 0.25], ["O", "8h", 0, 0.0269, 0.2448], ["O", "8i", 0.243, 0.25, 0.0059]], "relaxed_in": "r²SCAN+U (U = 2.4 eV on Ni)", "starting_structure": "a calculated one from the Alexandria database"}, "ground_state": {"method": "r²SCAN+U", "program": "dft", "energy_above_hull_meV_per_atom": 159}, "notes_on_the_results": {"notes": ["By their coarse meshes of k-points, the list's energies can be several meV off.", "Spins are parallel out to 3.03 Å, and opposed in all of the Ni–Ni pairs at 5.42 Å and in none at 6.06 Å. The spins form alternating (001) layers, 4.3 Å apart.", "This is the lowest state found from 13 collinear starts. The list's distances and energies, per Ni, are from rougher runs with fewer k-points, on the structure relaxed from parallel spins. With the full k-points, and relaxed only where that promised a gain, this state lies 5.6 meV per Ni below parallel spins. Relaxing this order promised next to no gain, so its structure is the one to which the parallel start relaxed. The list leaves out further states, from +0.7 up.", "The electrons with a U may settle in several states, and this is the lowest that a search found in this cell.", "The crystal comes out as a metal with its U, which suits insulators: a U favours moments, and an order of charges or orbitals that would open a gap can be missed."]}}